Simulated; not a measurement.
{"formula": "Nb2Ir2InSb", "space_group": "I-42d", "property": "infrared spectrum", "method": {"name": "r²SCAN, from the harmonic vibrations at Γ and the Born charges", "program": "dft", "known_error": "In our tests of r²SCAN on 200 measured infrared and Raman lines of 41 crystals, half of the frequencies were within 1.6% and nine in ten within 7%, soft ones worst, but no intensity was compared with a measurement."}, "notes": ["By symmetry, the optical modes are 2A1 + 4B1, seen in Raman spectra alone; 4B2 + 10E, seen in both Raman and infrared spectra; and 3A2, seen in neither.", "Only a few kinds of bond are examined in naming a mode's motion, so it may also stretch others.", "The lines are at their harmonic, transverse frequencies. Stability away from Γ wasn't calculated. Intensities are areas, averaged over directions and for a mole of the formula as it's written. A relative one has the largest as 100, and is null where symmetry forbids the line. Brackets give the direction of the field that is absorbed. Only the main shares of the kinetic energy are given.", "The values leave out spin–orbit coupling.", "The remaining notes are on the crystal's structure and ground state.", "In an intermetallic compound, boride, carbide or silicide of a transition metal, the gap in r²SCAN can be too wide as well as too narrow."], "structure": {"cell": {"a": 6.198, "c": 12.418}, "sites": [["Nb", "8c", 0, 0, 0.2465], ["Ir", "8d", 0.2589, 0.25, 0.125], ["In", "4a", 0, 0, 0], ["Sb", "4b", 0, 0, 0.5]], "relaxed_in": "r²SCAN", "starting_structure": "a calculated one from the Open Quantum Materials Database"}, "values": {"infrared_active_lines": 14, "strongest_line_cm-1": 192, "its_intensity_km_per_mol": 1747, "total_intensity_km_per_mol": 2707, "highest_polar_longitudinal_frequency_cm-1": 245, "lines": [{"frequency_cm-1": 91, "symmetry": "E (⊥ c)", "relative_intensity": 0, "raman_active": true, "kinetic_energy": "Ir 59%, Sb 29%"}, {"frequency_cm-1": 95, "symmetry": "E (⊥ c)", "relative_intensity": 0, "raman_active": true, "kinetic_energy": "Ir 54%, In 38%"}, {"frequency_cm-1": 122, "symmetry": "B1", "relative_intensity": null, "raman_active": true, "kinetic_energy": "In 55%, Ir 34%"}, {"frequency_cm-1": 123, "symmetry": "B2 (∥ c)", "relative_intensity": 0, "raman_active": true, "kinetic_energy": "Ir 54%, In 23%, Sb 21%"}, {"frequency_cm-1": 129, "symmetry": "E (⊥ c)", "relative_intensity": 0, "raman_active": true, "kinetic_energy": "Sb 36%, In 33%, Nb 30%"}, {"frequency_cm-1": 130, "symmetry": "B1", "relative_intensity": null, "raman_active": true, "kinetic_energy": "Sb 52%, Nb 22%, Ir 21%"}, {"frequency_cm-1": 144, "symmetry": "A1", "relative_intensity": null, "raman_active": true, "kinetic_energy": "Ir 100%"}, {"frequency_cm-1": 144, "symmetry": "A2", "relative_intensity": null, "raman_active": false, "kinetic_energy": "Ir 100%"}, {"frequency_cm-1": 155, "symmetry": "E (⊥ c)", "relative_intensity": 0, "raman_active": true, "kinetic_energy": "Nb 40%, Ir 35%, In 23%"}, {"frequency_cm-1": 165, "symmetry": "E (⊥ c)", "relative_intensity": 0, "raman_active": true, "kinetic_energy": "Nb 38%, Ir 34%, Sb 21%", "motion": "stretches Ir–Sb"}, {"frequency_cm-1": 176, "symmetry": "A2", "relative_intensity": null, "raman_active": false, "kinetic_energy": "Ir 100%"}, {"frequency_cm-1": 186, "symmetry": "E (⊥ c)", "relative_intensity": 2, "raman_active": true, "kinetic_energy": "Nb 40%, In 31%, Sb 26%"}, {"frequency_cm-1": 186, "symmetry": "B2 (∥ c)", "relative_intensity": 0, "raman_active": true, "kinetic_energy": "In 53%, Nb 22%"}, {"frequency_cm-1": 192, "symmetry": "B2 (∥ c)", "relative_intensity": 36, "raman_active": true, "kinetic_energy": "Nb 49%, Ir 43%"}, {"frequency_cm-1": 192, "symmetry": "E (⊥ c)", "relative_intensity": 100, "raman_active": true, "kinetic_energy": "Ir 48%, Nb 39%"}, {"frequency_cm-1": 197, "symmetry": "B1", "relative_intensity": null, "raman_active": true, "kinetic_energy": "Ir 44%, In 28%, Sb 27%", "motion": "stretches Ir–Sb"}, {"frequency_cm-1": 200, "symmetry": "B2 (∥ c)", "relative_intensity": 14, "raman_active": true, "kinetic_energy": "Sb 48%, Ir 43%", "motion": "stretches Ir–Sb"}, {"frequency_cm-1": 201, "symmetry": "A1", "relative_intensity": null, "raman_active": true, "kinetic_energy": "Nb 100%"}, {"frequency_cm-1": 202, "symmetry": "A2", "relative_intensity": null, "raman_active": false, "kinetic_energy": "Nb 99%"}, {"frequency_cm-1": 222, "symmetry": "E (⊥ c)", "relative_intensity": 0, "raman_active": true, "kinetic_energy": "Nb 61%, In 27%"}, {"frequency_cm-1": 231, "symmetry": "E (⊥ c)", "relative_intensity": 0, "raman_active": true, "kinetic_energy": "Nb 53%, Sb 30%"}, {"frequency_cm-1": 240, "symmetry": "B1", "relative_intensity": null, "raman_active": true, "kinetic_energy": "Nb 66%, Sb 21%"}, {"frequency_cm-1": 244, "symmetry": "E (⊥ c)", "relative_intensity": 0, "raman_active": true, "kinetic_energy": "Nb 66%, Sb 26%"}]}, "ground_state": {"method": "r²SCAN", "program": "dft", "energy_above_hull_meV_per_atom": 0, "magnetic_order": "none"}, "notes_on_the_results": {"notes": ["The Born charges, as means over directions and each element's atoms, are 4.59 for Nb, −6.32 for Ir, 1.28 for In and 2.17 for Sb."]}, "run_times": {"this_property": ["r²SCAN DFPT Γ-point phonons, permittivity and Born charges with their ground state (12 atoms, 144 k-points, further k-points of its own for the field's response): 1.7 min on 16 vCPUs (AMD EPYC)."]}}